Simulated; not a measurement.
{"formula": "CsAcHgS3", "space_group": "P2_1/m", "property": "electric field gradients and quadrupole couplings", "method": {"name": "r²SCAN+rVV10", "program": "dft", "known_error": "These runs use's own PAW data, which differ from the ground state's."}, "notes": ["The gradients are for atoms at rest. Vzz is the tensor's principal value of largest size. A coupling is the size of eQVzz/h, for the isotope's tabulated quadrupole moment Q (Stone, IAEA, INDC(NDS)-0833, 2021). A site's number counts its element's sites in the structure's order.", "Spin–orbit coupling is left out, which can move the gradients at and beside Hg. In our tests it moved some heavy elements' by next to nothing, and Bi's in Bi₂Se₃ by over half.", "We haven't compared a gradient at Hg and Ac with measurement, so the known error doesn't cover it.", "The remaining notes are on the crystal's structure and ground state.", "The gap in r²SCAN+rVV10 is typically 20 to 30% too narrow, by our tests."], "values": {"sites": {"Cs": {"Vzz_1e21_V_per_m2": -2.58, "asymmetry": 0.11, "isotope": "133Cs", "quadrupole_coupling_size_MHz": 0.214, "highest_NQR_line_MHz": 0.046}, "Hg": {"Vzz_1e21_V_per_m2": -16.3, "asymmetry": 0.54, "Vzz_axis": "towards a neighbouring S", "isotope": "201Hg", "quadrupole_coupling_size_MHz": 153, "highest_NQR_line_MHz": 80.0}, "Ac": {"Vzz_1e21_V_per_m2": 16.2, "asymmetry": 0.71}, "S1": {"Vzz_1e21_V_per_m2": 14.3, "asymmetry": 0.01, "isotope": "33S", "quadrupole_coupling_size_MHz": 24.0, "highest_NQR_line_MHz": 12.0}, "S2": {"Vzz_1e21_V_per_m2": -0.49, "asymmetry": 0.5, "isotope": "33S", "quadrupole_coupling_size_MHz": 0.825, "highest_NQR_line_MHz": 0.429}, "S3": {"Vzz_1e21_V_per_m2": -6.52, "asymmetry": 0.78, "isotope": "33S", "quadrupole_coupling_size_MHz": 10.9, "highest_NQR_line_MHz": 5.99}}}, "structure": {"cell": {"a": 9.429, "b": 4.409, "c": 10.045, "beta": 104.6}, "sites": [["Cs", "2e", 0.2008, 0.25, 0.2393], ["Hg", "2e", 0.0848, 0.25, 0.6195], ["Ac", "2e", 0.6675, 0.25, 0.1479], ["S", "2e", 0.1185, 0.25, 0.8719], ["S", "2e", 0.5407, 0.25, 0.8491], ["S", "2e", 0.8095, 0.25, 0.4675]], "relaxed_in": "r²SCAN+rVV10", "starting_structure": "a calculated one from the Alexandria database"}, "ground_state": {"method": "r²SCAN+rVV10", "program": "dft", "energy_above_hull_meV_per_atom": 73, "magnetic_order": "none"}, "run_times": {"this_property": ["r²SCAN+rVV10 single point with electric field gradients (12 atoms, 100 k-points): 64 s on 4 vCPUs (Intel Xeon)."]}}